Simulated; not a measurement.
{"formula": "Cs3NdCl6", "space_group": "Pbcm", "property": "relaxed structure and formation energy", "method": {"name": "r²SCAN+rVV10", "program": "our DFT code"}, "notes": ["The hull is built from a list of measured and predicted phases of these elements, in the same method. Most of those were relaxed by a learned potential and then loosely by DFT, which in a few left the potential's cell as it was.", "A label such as Cs1 counts that element's sites, in the structure's order.", "The formation energy is relative to bcc Cs, double hcp Nd and Cl₂ molecules.", "Nd is calculated as trivalent, with its 4f electrons held in the core, so their moment and levels are left out. Its PAW file is pslibrary's, regenerated with an added f projector that was set by agreement with VASP.", "Holding 4f in the core leaves false steps in formation energy from one lanthanide to the next. The energy above the hull mostly cancels these steps. A frozen 4f shell overstates the lanthanides' contraction. In our r²SCAN tests against measured cells, insulators' volumes were typically 2% too large with Pr or Nd and 1 to 2% too small with Dy to Tm, against 0.5% too large with Y, La or Lu.", "The gap in r²SCAN+rVV10 is usually too narrow, but the 4f levels that are left out, above all Pr's and Tb's, can really lie inside a wide gap, and make the real one narrower still."], "caution": "Some of these results are doubtful; see the notes after them.", "structure": {"cell": {"a": 8.164, "b": 13.01, "c": 26.73}, "sites": [["Cs", "8e", 0.1782, 0.2429, 0.1609], ["Cs", "8e", 0.2753, 0.5902, 0.55], ["Cs", "8e", 0.3128, 0.5925, 0.1542], ["Nd", "4c", 0.209, 0.25, 0], ["Nd", "4d", 0.2581, 0.9178, 0.25], ["Cl", "4d", 0.121, 0.725, 0.25], ["Cl", "4d", 0.4005, 0.1088, 0.25], ["Cl", "8e", 0.0408, 0.6755, 0.0582], ["Cl", "8e", 0.0518, 0.5253, 0.6742], ["Cl", "8e", 0.2305, 0.0797, 0.558], ["Cl", "8e", 0.4454, 0.1607, 0.0585], ["Cl", "8e", 0.4596, 0.6387, 0.6725]], "relaxed_in": "r²SCAN+rVV10", "before_relaxation": {"source": "a measured one from the Crystallography Open Database", "space_group": "Pbcm", "cell": {"a": 8.282, "b": 13.225, "c": 26.73}, "sites": [["Cs", "8e", 0.182, 0.2438, 0.1631], ["Cs", "8e", 0.2636, 0.5868, 0.5502], ["Cs", "8e", 0.3091, 0.5924, 0.1526], ["Nd", "4c", 0.2118, 0.25, 0], ["Nd", "4d", 0.259, 0.9176, 0.25], ["Cl", "4d", 0.1256, 0.7285, 0.25], ["Cl", "4d", 0.4035, 0.1033, 0.25], ["Cl", "8e", 0.0315, 0.6775, 0.0583], ["Cl", "8e", 0.053, 0.5244, 0.6764], ["Cl", "8e", 0.2244, 0.0838, 0.5574], ["Cl", "8e", 0.439, 0.1609, 0.0584], ["Cl", "8e", 0.4552, 0.638, 0.6734]]}}, "values": {"formation_energy_eV_per_atom": -2.539, "energy_above_hull_meV_per_atom": 7, "band_gap_eV": 5.32, "gap_is_direct": true, "least_direct_gap_eV": 5.32, "density_g_per_cm3": 3.54, "volume_Å3_per_atom": 35.49, "magnetic_order_without_4f_moments": "none", "dimensions_of_bonding": 3, "is_polar": false, "nearest_neighbours_Å": {"Nd–Cl": 2.71, "Cs–Cl": 3.35}, "neighbours": {"Cs1 and Cs3": "8 Cl at 3.35 to 3.73 Å", "Cs2": "11 Cl at 3.56 to 4.32 Å", "Nd1 and Nd2": "6 Cl at 2.71 to 2.75 Å [NdCl₆ octahedron, angles 83 to 98°]", "Cl1, Cl2 and Cl7": "1 Nd at 2.74 to 2.75 Å and 4 Cs at 3.35 to 3.73 Å", "Cl3": "1 Nd at 2.74 Å and 5 Cs (4 at 3.39 to 3.64 and 1 at 4.32 Å)", "Cl4": "1 Nd at 2.74 Å and 4 Cs at 3.39 to 3.88 Å", "Cl5 and Cl6": "1 Nd at 2.71 to 2.74 Å and 5 Cs at 3.35 to 4.14 Å"}, "lowest_mixture_of_other_formulas": [{"formula": "Cs2NdCl5", "space_group": "Pnma", "share_of_atoms": 0.8, "formation_energy_eV_per_atom": -2.597, "structure_is_by_analogy": true}, {"formula": "CsCl", "space_group": "Pm-3m", "share_of_atoms": 0.2, "formation_energy_eV_per_atom": -2.341, "structure_is_from": "the Materials Project"}], "energy_above_that_mixture_meV_per_atom": 7}, "measured": ["Measured at an unlisted temperature: a = 8.282 Å, b = 13.225 Å and c = 26.730 Å (Reuter and Frenzen, Journal of Solid State Chemistry 116, 329, 1995; COD 1537014). The relaxed volume is 3.0% smaller. In the measured cell, the relaxed fractional coordinates put every atom within 0.11 Å of its measured place.", "Measured: volume 36.60 Å³/atom (diffraction)."], "notes_on_the_results": {"notes": ["DFT reaches this structure both by itself and after a learned potential has taken the relaxation's first steps. No distortion of lower symmetry was looked for, except any that an order of spins or orbitals brings, so the crystal may be unstable against one.", "Another structure of this formula, one built by analogy with a form of Cs₃PrCl₆, in space group C2/c, is level with the crystal, and has nearly the same volume.", "The relaxed crystal is itself among the listed phases, one from the Materials Project, and the Materials Project or the COD lists a sample in its space group.", "No moments survive from a start with parallel spins.", "The band gap is direct, at Γ."], "on_the_method": {"known_error": "On compounds with a large volume per atom in our tests, it missed measured formation enthalpies by 0.06 eV per atom and volumes by 1.7% on average. Its competing phases and elements may have used any of our builds. Put on one zero, their energies agreed within 0.13 meV per atom in nine of ten, but about one magnetic run in fifty ended in another state."}}, "run_times": {"relaxation_and_ground_state": ["The learned potential PET-OMat, first guess at the structure, which DFT may not use (80 atoms): 13 s on 4 vCPUs (AMD EPYC).", "Our DFT code, r²SCAN+rVV10 single point, 2 runs (80 atoms, 6 k-points, spin-polarised): 64 to 66 s each on 16 vCPUs (Intel Xeon).", "Our DFT code, r²SCAN+rVV10 relaxation, 3 runs (80 atoms): from 50 s (18 k-points, 2 steps) to 1.8 min (4 k-points, 5 steps) on 16 vCPUs (Intel Xeon), summing to 3.7 min.", "Our DFT code, r²SCAN+rVV10 single point with band energies, 2 runs (80 atoms, 6 k-points): 60 s (bands at 8 k-points) and 2.1 min (bands at 31 k-points) on 16 vCPUs (Intel Xeon).", "Together these used 2.4 vCPU-hours."]}}